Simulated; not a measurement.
{"formula": "C13H9F4I2NOS", "space_group": "P2_1", "property": "electric field gradients and quadrupole couplings", "method": {"name": "r²SCAN+rVV10", "program": "dft", "known_error": "In our tests on 74 crystals, 83 quadrupole couplings of various elements lay typically 10% from the measured ones, and within 25% four times in five, though small ones can be far off."}, "notes": ["The gradients are for atoms at rest. Vzz is the tensor's principal value of largest size. A coupling is the size of eQVzz/h, for the isotope's tabulated quadrupole moment Q (Stone, IAEA, INDC(NDS)-0833, 2021). A site's number counts its element's sites in the structure's order.", "Spin–orbit coupling is left out, which can move the gradients at and beside I. In our tests it moved some heavy elements' by next to nothing, and Bi's in Bi₂Se₃ by over half.", "Our tests had no ²H, and no ¹⁴N in a molecule. Where water or a CH₃, NH₃ or NH₄ group turns, a measured coupling is an average, and can be far smaller.", "The remaining notes are on the crystal's structure and ground state.", "In a crystal of molecules, the gap in r²SCAN+rVV10 was typically 35 to 45% narrower than by G₀W₀ in our tests."], "structure": {"cell": {"a": 8.756, "b": 6.045, "c": 15.407, "beta": 103.44}, "sites": [["C", "2a", 0.012, 0, 0.3308], ["C", "2a", 0.0315, 0.6514, 0.7387], ["C", "2a", 0.0604, 0.294, 0.6739], ["C", "2a", 0.15, 0.5963, 0.8123], ["C", "2a", 0.1791, 0.2418, 0.748], ["C", "2a", 0.2253, 0.3911, 0.8184], ["C", "2a", 0.2502, 0.7492, 0.1693], ["C", "2a", 0.3018, 0.9505, 0.1438], ["C", "2a", 0.3089, 0.6794, 0.2565], ["C", "2a", 0.3487, 0.3303, 0.8998], ["C", "2a", 0.4072, 0.0798, 0.2037], ["C", "2a", 0.4145, 0.809, 0.3162], ["C", "2a", 0.4649, 0.0118, 0.2911], ["H", "2a", 0.0243, 0.312, 0.2656], ["H", "2a", 0.0258, 0.1769, 0.6198], ["H", "2a", 0.0337, 0.343, 0.4636], ["H", "2a", 0.1856, 0.7157, 0.8658], ["H", "2a", 0.2291, 0.3928, 0.4789], ["H", "2a", 0.2372, 0.0823, 0.7507], ["H", "2a", 0.2939, 0.2667, 0.9516], ["H", "2a", 0.4185, 0.4738, 0.9282], ["H", "2a", 0.4268, 0.202, 0.8852], ["O", "2a", 0.1431, 0.9031, 0.4954], ["N", "2a", 0.1337, 0.3152, 0.4408], ["S", "2a", 0.1732, 0.0558, 0.4235], ["I", "2a", 0.0933, 0.5572, 0.0783], ["I", "2a", 0.3766, 0.7027, 0.6175], ["F", "2a", 0.2541, 0.0195, 0.0593], ["F", "2a", 0.2642, 0.4865, 0.2844], ["F", "2a", 0.4555, 0.2699, 0.1743], ["F", "2a", 0.4655, 0.7355, 0.3996]], "relaxed_in": "r²SCAN+rVV10", "starting_structure": "a measured one from the Crystallography Open Database"}, "values": {"sites": {"C1": {"Vzz_1e21_V_per_m2": -2.26, "asymmetry": 0.53}, "C2": {"Vzz_1e21_V_per_m2": 3.11, "asymmetry": 0.2}, "C3": {"Vzz_1e21_V_per_m2": 3.17, "asymmetry": 0.19}, "C4": {"Vzz_1e21_V_per_m2": 2.63, "asymmetry": 0.18}, "C5": {"Vzz_1e21_V_per_m2": 2.7, "asymmetry": 0.12}, "C6": {"Vzz_1e21_V_per_m2": 3.26, "asymmetry": 0.27}, "C7": {"Vzz_1e21_V_per_m2": 1.93, "asymmetry": 0.77}, "C8": {"Vzz_1e21_V_per_m2": 4.16, "asymmetry": 0.48}, "C9": {"Vzz_1e21_V_per_m2": 3.94, "asymmetry": 0.55}, "C10": {"Vzz_1e21_V_per_m2": 0.7, "asymmetry": 0.21}, "C11": {"Vzz_1e21_V_per_m2": 4.06, "asymmetry": 0.52}, "C12": {"Vzz_1e21_V_per_m2": 3.89, "asymmetry": 0.58}, "C13": {"Vzz_1e21_V_per_m2": -1.47, "asymmetry": 0.13}, "H1": {"Vzz_1e21_V_per_m2": 2.86, "asymmetry": 0.06, "isotope": "2H", "quadrupole_coupling_size_MHz": 0.198, "highest_NQR_line_MHz": 0.151}, "H2": {"Vzz_1e21_V_per_m2": 2.86, "asymmetry": 0.06, "isotope": "2H", "quadrupole_coupling_size_MHz": 0.198, "highest_NQR_line_MHz": 0.151}, "H3": {"Vzz_1e21_V_per_m2": 2.9, "asymmetry": 0.17, "isotope": "2H", "quadrupole_coupling_size_MHz": 0.2, "highest_NQR_line_MHz": 0.159}, "H4": {"Vzz_1e21_V_per_m2": 2.86, "asymmetry": 0.07, "isotope": "2H", "quadrupole_coupling_size_MHz": 0.198, "highest_NQR_line_MHz": 0.152}, "H5": {"Vzz_1e21_V_per_m2": 3.55, "asymmetry": 0.16, "isotope": "2H", "quadrupole_coupling_size_MHz": 0.245, "highest_NQR_line_MHz": 0.194}, "H6": {"Vzz_1e21_V_per_m2": 2.83, "asymmetry": 0.07, "isotope": "2H", "quadrupole_coupling_size_MHz": 0.195, "highest_NQR_line_MHz": 0.15}, "H7": {"Vzz_1e21_V_per_m2": 2.78, "asymmetry": 0.02, "isotope": "2H", "quadrupole_coupling_size_MHz": 0.192, "highest_NQR_line_MHz": 0.145}, "H8": {"Vzz_1e21_V_per_m2": 2.8, "asymmetry": 0.03, "isotope": "2H", "quadrupole_coupling_size_MHz": 0.194, "highest_NQR_line_MHz": 0.147}, "H9": {"Vzz_1e21_V_per_m2": 2.8, "asymmetry": 0.04, "isotope": "2H", "quadrupole_coupling_size_MHz": 0.193, "highest_NQR_line_MHz": 0.147}, "O": {"Vzz_1e21_V_per_m2": 14.5, "asymmetry": 0.19, "isotope": "17O", "quadrupole_coupling_size_MHz": 8.95, "highest_NQR_line_MHz": 2.67}, "N": {"Vzz_1e21_V_per_m2": -8.67, "asymmetry": 0.44, "isotope": "14N", "quadrupole_coupling_size_MHz": 4.29, "highest_NQR_line_MHz": 3.69}, "S": {"Vzz_1e21_V_per_m2": -21.6, "asymmetry": 0.29, "isotope": "33S", "quadrupole_coupling_size_MHz": 36.2, "highest_NQR_line_MHz": 18.4}, "I1": {"Vzz_1e21_V_per_m2": 124, "asymmetry": 0.05, "Vzz_axis": "towards a neighbouring C", "isotope": "127I", "quadrupole_coupling_size_MHz": 2063, "highest_NQR_line_MHz": 619}, "I2": {"Vzz_1e21_V_per_m2": 132, "asymmetry": 0.06, "Vzz_axis": "towards a neighbouring C", "isotope": "127I", "quadrupole_coupling_size_MHz": 2188, "highest_NQR_line_MHz": 656}, "F1": {"Vzz_1e21_V_per_m2": 28.3, "asymmetry": 0.14}, "F2": {"Vzz_1e21_V_per_m2": 28.5, "asymmetry": 0.15}, "F3": {"Vzz_1e21_V_per_m2": 28.5, "asymmetry": 0.15}, "F4": {"Vzz_1e21_V_per_m2": 28.5, "asymmetry": 0.15}}}, "ground_state": {"method": "r²SCAN+rVV10", "program": "dft", "energy_above_hull_meV_per_atom": 360, "magnetic_order": "none"}, "notes_on_the_results": {"notes": ["By Löwdin's projections, I1's p orbital along the axis of Vzz holds 1.03 electrons, and the two across it 1.94 each on average; I2's p orbital along the axis of Vzz holds 0.97 electrons, and the two across it 1.93 each on average. These counts move charge from anions to cations, so they compare only between sites with like neighbours, and to about 0.03 electron. In our tests such counts followed large changes of a gradient, but not always those of about 10%."]}, "run_times": {"this_property": ["r²SCAN+rVV10 single point with electric field gradients (62 atoms, 48 k-points): 55 s on 16 vCPUs (Intel Xeon).", "r²SCAN+rVV10 single point (62 atoms, 48 k-points): 85 s on 16 vCPUs (Intel Xeon).", "Together these used 37 vCPU-minutes."]}}